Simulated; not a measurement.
{"material": "amorphous SiO₂/largely crystalline HfO₂ with an oxide layer of 50% Tc and 50% Y, at 3.6×10¹⁴ cations/cm²", "family": "thinner and thicker dipole layers between amorphous silica and largely crystalline hafnia", "design": {"dopant": "Tc", "codopant": "Y", "share": 50, "cations": 4}, "added_cations_1e14_per_cm2": {"Tc": 1.81, "Y": 1.81}, "method": "Learned potentials made this structure. NEP89 quenched the two films, and PET-MAD relaxed them, and then, with every mass set to 25 u, melted the middle of the stack at 5000 K, held it at 3200 K for 4.5 ps, cooled it to 1400 K in 9 ps and then to 100 K, and relaxed it. r²SCAN at 500 eV (PAW, Γ point, dipole correction) then relaxed it for up to 12 steps, towards 0.12 eV/Å. Atoms tagged 0 stayed where the potentials put them, and those tagged 2 moved as one body. The undoped stacks' and crystalline oxides' values were calculated beforehand in the DFT code, with the same PAW files. A threshold shift is the vacuum step of a blank, which is the same stack with a layer of HfO₂, less this stack's. In trials with Tc alone, at eight cations a cell, no chain of bonds joined the silica to the hafnia in 8 of 11 cells. The shift of such a cell is that of two separate faces with the oxide between them, and not of a bonded gate stack. The blank's layer has as many cations as this one. What HSE06 adds to the blank is taken from a blank with eight. No cell was tested for whether bonds still join the silica to the hafnia.", "check_against_measurements": "At this dose the method failed its check. With La, Al and Y, mean shifts from the blank were 0.165 V off, where predicting no shift gives 0.166, though the three came out in the measured order. From the stack with no layer, which wasn't the check's zero, they were 0.05 V off. The measured values were interpolated or scaled from other doses, and the other elements and quantities are unchecked at this one. No measured shift was compared for Tc. Measured with Y alone, in other stacks: −0.14 V for 0.1 nm of its oxide, and −0.22 V for 0.7 nm (Zheng et al., IEEE Transactions on Electron Devices, 2022).", "limits": "There is no silicon channel, gate metal or fixed charge, and the layer was put at the interface by hand. The potentials have no explicit long-range electrostatics. PET-MAD's energies favour large dipoles more than r²SCAN's do, so it probably exaggerates differences between layers. The slab's free faces can set its gap. The melt's height is fixed by an assumed volume for each oxide, which the added thickness mostly repeats.", "note": "This is one small glass. Its step scatters from glass to glass by 0.6 to 1.2 V, depending on the layer, so only the mean of many is a prediction. A state's shares are as the DFT code divides it among the atoms, and another division would give other shares.", "zero_of_the_shifts": "The blank only adds HfO₂ to HfO₂, which should shift nothing, yet its vacuum step lies 0.21 ± 0.05 V from that of the stack with no layer, for an unknown cause. So the zero of these shifts is unsure by about that much, and those from the blank were mostly more negative than the measured ones.", "threshold_shift_of_all_cells_V": {"mean": -0.266, "standard_error": 0.083, "cells": 114, "mean_from_the_stack_with_no_layer": -0.044}, "r2SCAN": {"vacuum_step_hafnia_less_silica_eV": -1.858, "slab_gap_eV": 1.314, "highest_filled_state_shares": {"Si": 0.03, "O": 0.95, "Hf": 0.0, "Tc": 0.0, "Y": 0.02}, "lowest_empty_state_shares": {"Si": 0.0, "O": 0.49, "Hf": 0.03, "Tc": 0.48, "Y": 0.0}, "threshold_shift_V": 0.706, "largest_force_left_eV_per_angstrom": 0.089, "dopants": {"Tc": {"effective_coordination_number": 4.09, "oxygen_bond_angstrom": 1.743, "share_of_its_oxygens_on_Si": 0.0, "share_of_its_oxygens_on_Hf": 0.75}, "Y": {"effective_coordination_number": 4.57, "oxygen_bond_angstrom": 2.211, "share_of_its_oxygens_on_Si": 0.4, "share_of_its_oxygens_on_Hf": 0.6}}, "Si_O_Si_bridges": 41, "oxygens_on_one_Si": 14, "O_O_bonds": 0}, "structure_from_the_learned_potentials": {"cell_angstrom": [10.5, 10.5, 29.0], "elements": "Si O O O O Si O Si O O O O O O O O Si O O O O Si Si O Si Si Si Si O O O O O O O O O Si O O O Si Si O O O Si O Si Si Si Si O O Si O O O O O O O Si Si O O Si Si O Si O O Hf O O O Hf O O Hf O Hf Hf Hf O O O Hf Hf Hf O O O O O O O O O O O Hf O Hf Hf O O O Hf Hf O Hf O Hf O O O O O Hf Hf O O O O O Hf O O O O Hf Hf O Hf O O O O O O O Hf Hf O O O Tc O O Tc O O O O Y O Y", "tags": "11111001100110100000000001110111011111111100100110011011011010110000000121211111112121121212121212212222112111111121222221222111221221112222122211111111111111", "positions_angstrom": [[2.741, 0.137, 11.332], [4.67, 5.789, 11.328], [8.808, 8.5, 13.05], [3.524, 8.895, 14.766], [4.117, 10.494, 10.516], [8.188, 0.898, 6.931], [1.486, 5.811, 5.283], [4.382, 4.62, 16.056], [9.875, 6.476, 11.539], [5.612, 6.841, 7.279], [10.018, 4.666, 8.542], [3.883, 3.989, 12.957], [1.133, 0.236, 18.733], [2.063, 1.444, 7.902], [5.453, 2.37, 11.535], [3.98, 1.221, 5.954], [5.26, 0.381, 6.525], [0.76, 6.857, 7.598], [5.217, 0.581, 8.125], [10.128, 4.132, 6.035], [8.543, 2.496, 7.258], [6.962, 6.324, 8.078], [1.515, 7.2, 6.192], [6.756, 0.891, 6.119], [4.861, 9.972, 9.233], [2.578, 8.309, 13.56], [6.994, 2.852, 11.784], [7.239, 6.141, 19.03], [9.312, 0.175, 5.957], [5.575, 3.686, 15.598], [6.947, 4.466, 11.834], [3.365, 6.919, 13.159], [3.102, 7.544, 6.405], [10.085, 1.305, 12.067], [4.811, 1.659, 13.985], [0.88, 8.254, 18.243], [6.287, 9.444, 9.839], [9.79, 2.316, 10.855], [1.61, 0.034, 10.169], [10.369, 1.718, 9.421], [6.486, 5.57, 9.434], [4.232, 2.406, 12.659], [1.259, 4.335, 5.996], [4.125, 8.691, 8.54], [1.351, 5.75, 9.916], [7.865, 5.227, 7.212], [2.407, 1.551, 6.272], [8.775, 8.88, 10.525], [0.515, 5.316, 11.262], [0.943, 5.465, 8.419], [9.067, 4.085, 7.291], [7.762, 9.144, 9.26], [1.094, 8.102, 14.114], [0.387, 9.993, 7.822], [8.707, 7.65, 11.694], [1.812, 5.231, 12.229], [1.448, 0.438, 5.576], [7.457, 2.156, 13.203], [7.596, 5.912, 15.176], [7.754, 7.709, 8.51], [8.126, 2.39, 10.703], [8.077, 10.421, 8.277], [6.287, 5.725, 11.047], [3.433, 5.478, 12.4], [0.643, 8.482, 5.639], [5.111, 9.277, 6.2], [0.287, 9.986, 6.198], [4.492, 8.036, 7.083], [2.027, 2.975, 5.538], [0.948, 0.635, 8.823], [1.867, 4.512, 7.499], [10.343, 3.836, 11.164], [8.5, 9.696, 22.179], [7.211, 6.981, 11.525], [4.62, 9.689, 23.665], [3.528, 2.636, 20.062], [10.44, 4.34, 19.62], [8.578, 6.029, 19.961], [3.629, 0.886, 17.702], [2.096, 6.667, 18.602], [8.752, 1.141, 18.008], [5.188, 8.261, 19.59], [0.666, 0.934, 23.276], [9.901, 1.12, 19.649], [7.385, 0.947, 21.896], [1.7, 4.604, 18.457], [1.593, 10.063, 16.15], [5.917, 0.942, 23.29], [4.547, 7.928, 16.082], [3.258, 6.18, 22.185], [3.788, 9.724, 20.086], [1.811, 9.682, 23.703], [7.855, 0.37, 15.196], [4.62, 6.184, 23.667], [3.965, 7.837, 18.042], [1.812, 6.179, 23.704], [7.285, 5.003, 17.853], [7.065, 6.196, 23.717], [1.815, 2.681, 23.703], [3.369, 6.104, 20.088], [4.67, 4.44, 21.702], [0.668, 7.933, 23.28], [4.666, 0.937, 21.704], [0.667, 4.432, 23.279], [1.238, 4.42, 16.529], [4.317, 4.746, 17.682], [4.623, 2.692, 23.658], [5.851, 6.016, 19.821], [6.454, 2.025, 15.042], [9.586, 7.941, 19.145], [9.14, 9.008, 17.291], [7.614, 2.812, 18.108], [8.044, 3.386, 16.029], [7.481, 10.103, 17.089], [9.913, 0.946, 21.692], [4.702, 6.104, 15.502], [9.917, 7.941, 21.696], [4.67, 7.932, 21.707], [9.87, 9.696, 23.65], [5.917, 4.442, 23.292], [8.503, 6.196, 22.185], [6.093, 10.039, 19.001], [7.388, 7.944, 21.899], [7.066, 2.693, 23.712], [7.063, 9.693, 23.709], [9.091, 9.687, 20.048], [4.499, 4.368, 19.577], [9.316, 6.483, 17.194], [2.139, 0.932, 21.888], [9.871, 6.19, 23.658], [7.214, 7.736, 18.719], [8.501, 2.696, 22.181], [3.256, 9.683, 22.186], [0.723, 2.562, 19.859], [4.77, 1.017, 19.581], [1.226, 2.203, 16.735], [9.915, 4.444, 21.696], [2.144, 7.931, 21.895], [7.388, 4.449, 21.901], [2.14, 4.432, 21.89], [5.955, 2.791, 19.324], [9.873, 2.692, 23.652], [5.919, 7.939, 23.294], [3.256, 2.684, 22.181], [1.706, 6.387, 16.58], [2.931, 1.583, 12.084], [2.561, 9.405, 12.348], [8.629, 5.115, 16.212], [10.141, 4.927, 15.26], [9.706, 3.981, 17.765], [1.938, 0.753, 17.31], [6.411, 1.475, 17.05], [0.478, 6.366, 19.755], [2.916, 4.052, 15.631], [6.196, 8.855, 16.247], [8.704, 0.144, 13.156], [8.645, 2.79, 19.998], [0.244, 8.008, 16.045]]}, "structure_after_r2SCAN": {"cell_angstrom": [10.5, 10.5, 29.0], "elements": "Si O O O O Si O Si O O O O O O O O Si O O O O Si Si O Si Si Si Si O O O O O O O O O Si O O O Si Si O O O Si O Si Si Si Si O O Si O O O O O O O Si Si O O Si Si O Si O O Hf O O O Hf O O Hf O Hf Hf Hf O O O Hf Hf Hf O O O O O O O O O O O Hf O Hf Hf O O O Hf Hf O Hf O Hf O O O O O Hf Hf O O O O O Hf O O O O Hf Hf O Hf O O O O O O O Hf Hf O O O Tc O O Tc O O O O Y O Y", "tags": "11111001100110100000000001110111011111111100100110011011011010110000000121211111112121121212121212212222112111111121222221222111221221112222122211111111111111", "positions_angstrom": [[2.76, 0.166, 11.307], [4.673, 5.816, 11.3], [8.831, 8.475, 13.047], [3.612, 8.946, 14.692], [4.131, 10.556, 10.492], [8.188, 0.898, 6.931], [1.486, 5.811, 5.283], [4.575, 4.707, 15.936], [9.878, 6.476, 11.512], [5.612, 6.841, 7.279], [10.018, 4.666, 8.542], [3.903, 3.998, 12.904], [1.326, 0.316, 18.646], [2.063, 1.444, 7.902], [5.469, 2.381, 11.482], [3.98, 1.221, 5.954], [5.26, 0.381, 6.525], [0.76, 6.857, 7.598], [5.217, 0.581, 8.125], [10.128, 4.132, 6.035], [8.543, 2.496, 7.258], [6.962, 6.324, 8.078], [1.515, 7.2, 6.192], [6.756, 0.891, 6.119], [4.861, 9.972, 9.233], [2.652, 8.339, 13.508], [7.005, 2.88, 11.718], [7.428, 6.205, 18.913], [9.312, 0.175, 5.957], [5.753, 3.785, 15.413], [6.94, 4.485, 11.82], [3.391, 6.92, 13.15], [3.102, 7.544, 6.405], [10.078, 1.306, 12.01], [4.868, 1.686, 13.942], [1.045, 8.362, 18.168], [6.282, 9.439, 9.845], [9.796, 2.337, 10.814], [1.611, 0.044, 10.171], [10.374, 1.735, 9.391], [6.491, 5.568, 9.429], [4.261, 2.421, 12.617], [1.259, 4.335, 5.996], [4.125, 8.691, 8.54], [1.371, 5.742, 9.913], [7.865, 5.227, 7.212], [2.407, 1.551, 6.272], [8.759, 8.901, 10.536], [0.525, 5.322, 11.25], [0.943, 5.465, 8.419], [9.067, 4.085, 7.291], [7.755, 9.146, 9.252], [1.159, 8.179, 14.046], [0.387, 9.993, 7.822], [8.713, 7.645, 11.681], [1.819, 5.248, 12.226], [1.448, 0.438, 5.576], [7.494, 2.183, 13.124], [7.79, 5.919, 15.01], [7.754, 7.709, 8.51], [8.138, 2.439, 10.632], [8.077, 10.421, 8.277], [6.287, 5.745, 11.032], [3.444, 5.489, 12.371], [0.643, 8.482, 5.639], [5.111, 9.277, 6.2], [0.287, 9.986, 6.198], [4.492, 8.036, 7.083], [2.027, 2.975, 5.538], [0.948, 0.635, 8.823], [1.867, 4.512, 7.499], [10.357, 3.841, 11.164], [8.709, 9.776, 22.068], [7.212, 6.995, 11.514], [4.828, 9.769, 23.555], [3.716, 2.699, 19.946], [10.637, 4.425, 19.515], [8.763, 6.092, 19.849], [3.813, 0.932, 17.589], [2.27, 6.772, 18.505], [8.93, 1.231, 17.896], [5.373, 8.322, 19.477], [0.874, 1.015, 23.166], [10.083, 1.209, 19.537], [7.594, 1.027, 21.785], [1.935, 4.685, 18.374], [1.769, 10.134, 16.069], [6.126, 1.022, 23.179], [4.704, 8.012, 15.979], [3.466, 6.26, 22.074], [3.983, 9.8, 19.974], [2.019, 9.762, 23.593], [7.964, 0.429, 15.108], [4.828, 6.264, 23.556], [4.133, 7.916, 17.933], [2.021, 6.26, 23.593], [7.49, 5.057, 17.752], [7.274, 6.276, 23.607], [2.023, 2.761, 23.592], [3.564, 6.202, 19.975], [4.878, 4.52, 21.591], [0.876, 8.013, 23.17], [4.874, 1.017, 21.594], [0.875, 4.513, 23.169], [1.424, 4.498, 16.463], [4.566, 4.788, 17.561], [4.831, 2.772, 23.548], [6.035, 6.086, 19.696], [6.536, 2.066, 14.952], [9.749, 8.036, 19.066], [9.298, 9.099, 17.216], [7.785, 2.893, 18.007], [8.198, 3.44, 15.951], [7.635, 10.187, 17.005], [10.121, 1.027, 21.582], [4.876, 6.196, 15.401], [10.126, 8.021, 21.586], [4.878, 8.012, 21.596], [10.078, 9.776, 23.54], [6.125, 4.522, 23.181], [8.712, 6.276, 22.074], [6.286, 10.109, 18.907], [7.596, 8.024, 21.789], [7.274, 2.774, 23.601], [7.271, 9.774, 23.598], [9.267, 9.778, 19.943], [4.668, 4.439, 19.464], [9.448, 6.548, 17.047], [2.348, 1.012, 21.778], [10.08, 6.271, 23.547], [7.412, 7.804, 18.622], [8.71, 2.777, 22.07], [3.464, 9.763, 22.076], [0.915, 2.637, 19.731], [4.964, 1.092, 19.472], [1.423, 2.276, 16.637], [10.123, 4.524, 21.585], [2.352, 8.011, 21.784], [7.596, 4.529, 21.79], [2.348, 4.512, 21.779], [6.143, 2.879, 19.246], [10.082, 2.772, 23.542], [6.127, 8.02, 23.183], [3.464, 2.764, 22.071], [1.831, 6.469, 16.503], [2.944, 1.597, 12.085], [2.637, 9.402, 12.283], [8.839, 5.156, 16.056], [10.33, 4.948, 15.119], [9.949, 4.075, 17.632], [2.117, 0.822, 17.221], [6.546, 1.562, 16.984], [0.654, 6.444, 19.64], [3.096, 4.143, 15.555], [6.341, 8.945, 16.166], [8.705, 0.113, 13.049], [8.848, 2.884, 19.882], [0.372, 8.111, 15.98]]}, "run_times": ["melt and quench of 2 cells with the learned potential PET-MAD, 64 runs (158 atoms): 2,080 to 5,128 s each on 4 vCPUs (AMD EPYC, Intel Xeon).", "r²SCAN relaxation, 128 runs (158 atoms): 125 to 677 s each on 16 vCPUs (AMD EPYC, Intel Xeon).", "HSE06 single point, 3 runs (158 atoms): 720 to 1,061 s each on 16 vCPUs (AMD EPYC)."]}